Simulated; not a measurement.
{"formula": "La2MgBi", "space_group": "P4/mmm", "property": "Bader charges", "method": {"name": "r²SCAN+rVV10, with Bader's analysis of the density", "program": "our DFT code", "known_error": "In our tests on over 100 crystals, our DFT code's and VASP's mean charges of an element differed by 0.01 e in the median, and by about 0.3 e at most, in perchlorates, where our DFT code's match a calculation with all the electrons."}, "notes": ["A Bader charge is not an oxidation state: in a salt it's usually smaller, and in an alloy it also counts how the atoms share the space.", "Our own script averages the atoms' charges, and gives any maximum of the density on a bond between two like atoms of a non-metal or metalloid to those atoms.", "Electrons between the atoms, as in an electride, count as an atom's unless the density has a maximum there.", "The values leave out spin–orbit coupling."], "caution": "The crystal's structure or ground state is in some doubt; see the notes after the results.", "values": {"mean_charges_e": {"La": 0.98, "Mg": -0.35, "Bi": -1.61}, "mean_basin_volumes_Å3": {"La": 28.3, "Mg": 27.4, "Bi": 41.9}}, "structure": {"cell": {"a": 4.239, "c": 7.006}, "sites": [["La", "2g", 0, 0, 0.2548], ["Mg", "1c", 0.5, 0.5, 0], ["Bi", "1d", 0.5, 0.5, 0.5]], "relaxed_in": "r²SCAN+rVV10", "starting_structure": "a calculated one from the Alexandria database"}, "ground_state": {"method": "r²SCAN+rVV10", "program": "our DFT code", "energy_above_hull_meV_per_atom": 82, "magnetic_order": "antiferromagnetic", "kind_of_order_is_decided_in_this_method": false}, "notes_on_the_results": {"notes": ["The remaining notes are on the crystal's structure and ground state.", "The magnetic order is undecided, since the lowest states are too close to rank with confidence. DFT often gives a metal weak moments that the real one lacks, so this one's may not be real."]}, "run_times": {"this_property": ["Our DFT code, r²SCAN+rVV10 single point with Bader charges (8 atoms, 864 k-points, spin-polarised): 70 s on 16 vCPUs (AMD EPYC)."]}}